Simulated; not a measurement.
{"formula": "PdSn4", "space_group": "P4/nbm", "property": "relaxed structure and formation energy", "method": {"name": "r²SCAN", "program": "dft", "known_error": "On alloys and other crystals with few anions or none in our tests, it missed measured formation enthalpies by 0.05 eV per atom and volumes by 1.5% on average. Its competing phases and elements may have used any of our builds. Put on one zero, their energies agreed within 0.13 meV per atom in nine of ten, but about one magnetic run in fifty ended in another state."}, "notes": ["A learned potential took the relaxation's first steps, and DFT finished it. No distortion of lower symmetry was looked for, except any that an order of spins or orbitals brings, so the crystal may be unstable against one.", "The values with spin–orbit coupling rest on a further run, with no atom moved. All the others leave it out.", "The hull is built from a list of measured and predicted phases of these elements, in the same method. Most of those were relaxed by a learned potential and then loosely by DFT, which in a few left the potential's cell as it was.", "In our tests the cohesive energies of 22 transition metals missed by 0.4 eV per atom on average, and a compound carries its elements' errors in proportion.", "The states at the Fermi level are averaged over about 0.1 eV.", "The formation energy is relative to fcc Pd (ferromagnetic in r²SCAN, unlike the real metal; the moments lower that metal by about 10 meV per Pd atom) and grey Sn.", "r²SCAN puts grey tin, the reference for Sn, about 0.1 eV per atom too far below white tin, the metal (against the real difference in Mehl et al., arXiv:2010.07168). So a metal's formation energy can be about 0.1 eV too high for each Sn atom, as our fit to measured intermetallics also finds, with a wide scatter. That changes its energy above the hull only where elemental Sn is a competing phase."], "values": {"formation_energy_eV_per_atom": -0.13, "energy_above_hull_meV_per_atom": 73, "cohesive_energy_eV_per_atom": 3.56, "band_gap_eV": 0.0, "states_at_fermi_level_per_eV_per_atom": 0.43, "unenhanced_sommerfeld_coefficient_mJ_per_K2_per_mol_of_atoms": 1.01, "density_g_per_cm3": 7.93, "volume_Å3_per_atom": 24.34, "magnetic_order": "none", "formation_energy_with_spin_orbit_eV_per_atom": -0.124, "band_gap_with_spin_orbit_eV": 0.0, "states_at_fermi_level_with_spin_orbit_per_eV_per_atom": 0.43, "dimensions_of_bonding": 3, "is_polar": false, "nearest_neighbours_Å": {"Pd–Sn": 2.81}, "neighbours": {"Pd": "8 Sn at 2.81 Å", "Sn": "2 Pd at 2.81 Å and 7 Sn at 3.05 to 3.38 Å"}, "lowest_mixture_of_other_formulas": [{"formula": "PdSn2", "space_group": "Fm-3m", "share_of_atoms": 0.6, "formation_energy_eV_per_atom": -0.338, "structure_is_by_analogy": true}, {"formula": "Sn", "share_of_atoms": 0.4}], "energy_above_that_mixture_meV_per_atom": 73}, "measured": ["Measured on PdSn4 (Aea2): Sommerfeld coefficient 0.8 mJ/(K² mol of atoms) (from the low-temperature heat capacity, on a single crystal).", "Measured on PdSn4 (Aea2): Sommerfeld coefficient 1.4 mJ/(K² mol of atoms) (at low temperatures, by relaxation calorimetry, on a single crystal).", "Measured on PdSn4 (Ccce): formation enthalpy -135 kJ/mol, or -0.2798 eV/atom.", "Measured on PdSn4 (Ccce): formation enthalpy -135 kJ/mol.", "Measured on Sn4Pd (Aea2): volume 23.55 Å³/atom (diffraction)."], "structure": {"origin_choice": 2, "cell": {"a": 6.379, "c": 5.982}, "sites": [["Pd", "2a", 0.25, 0.25, 0], ["Sn", "8m", 0.0629, 0.9371, 0.2637]], "relaxed_in": "r²SCAN", "before_relaxation": {"source": "a calculated one from the Alexandria database", "space_group": "P4/nbm", "origin_choice": 2, "cell": {"a": 6.538, "c": 5.76}, "sites": [["Pd", "2a", 0.25, 0.25, 0], ["Sn", "8m", 0.0763, 0.9237, 0.2587]]}}, "notes_on_the_results": {"notes": ["Another structure of this formula, a measured one (COD 1536196) in space group Ccce, lies 17 meV per atom below the crystal. That structure has a formation energy of −0.147 eV per atom and 24.2 Å³ per atom, and is listed with 10 atoms in its primitive cell. On its own mesh of k-points, that structure's gap is zero in r²SCAN.", "The PdSn₂ in the mixture lies 7 meV per atom below a measured form, which is in space group I4_1/acd (COD 1536200).", "No moments survive from a start with parallel spins."]}, "run_times": {"relaxation_and_ground_state": ["The learned potential PET-MAD, first guess at the structure, which DFT may not use (10 atoms): 10 s on 4 vCPUs (AMD EPYC).", "r²SCAN single point, 4 runs (10 atoms): from 14 s (128 k-points, light settings) to 26 s (360 k-points) on 4 vCPUs (Intel Xeon), summing to 79 s.", "r²SCAN relaxation (10 atoms, 160 k-points, 9 steps): 22 s on 16 vCPUs (Intel Xeon).", "r²SCAN single point with band energies (10 atoms, 180 k-points, bands at 100 k-points): 17 s on 16 vCPUs (Intel Xeon).", "r²SCAN single point with density of states (10 atoms, 5×5×5 k-mesh, 10×10×10 k-mesh for the density of states): 7 s on 16 vCPUs (AMD EPYC).", "r²SCAN+SOC single point with density of states (10 atoms, 5×5×5 k-mesh, 10×10×10 k-mesh for the density of states): 20 s on 16 vCPUs (AMD EPYC).", "Together these used 24 vCPU-minutes."]}}